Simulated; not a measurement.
{"property": "binding energies and charge levels of a defect pair", "host": "α-quartz SiO₂", "formula": "SiO2", "space_group": "P3_221", "defect": "S on a site of O next to S on a site of O", "symbol": "S_O–S_O", "method": "The defects' values and the gaps are calculated by DFT, and not measured. The main ones are the hybrid HSE06's, with PBE0's and r²SCAN's beside them where those were obtained. The program is the DFT code, a plane-wave PAW code, at 420 eV, with one mean-value k-point in each supercell. In every functional the cell is held at r²SCAN's lattice, and the host's sites and the distances between them are r²SCAN's. At each charge r²SCAN relaxed many starts in the small cell (sites, bonds made or broken, spins and random moves), and the best of those in the main cell. HSE06 then relaxed the best few at the charges that might be stable, with further starts where a carrier might settle on one atom. PBE0, whose gap is wider, relaxed HSE06's lowest states again. Charged cells have Kumagai and Oba's correction (Phys. Rev. B 89, 195205), by our own code, with the static permittivity. Band edges are the perfect crystal's in the same functional, a hybrid's from a coarse mesh plus r²SCAN's change to a fine one, and they aren't shifted to the measured gap. As a check of the size, r²SCAN's lowest structures were relaxed again in the large cell. There is no spin–orbit coupling, dispersion term or vibrational energy. Each run's spin is collinear and fixed. Open shells with no net spin were tried only on dangling bonds in a covalent crystal, or where some moments had turned over by themselves. Holes on separate anions were mostly tried only with parallel spins, so their net spin is undecided.", "known_error": "Against 60 measured levels of pairs, most of them in Si and none a deep one in an oxide, this method's HSE06 missed by 0.09 eV on average and by at most 0.42, so close levels or spins may be in the wrong order, and 14 of the 60 came out metastable or at or beyond a band's edge. Against 18 measured binding energies HSE06 missed by 0.21 eV on average and by at most 0.74, nearly always binding too strongly. Other functionals' values weren't checked against measurements. Levels in wide-gap oxides and nitrides are probably less sure, since they move with the share of exact exchange. The large cell moved about 95% of r²SCAN's levels and bindings by 0.09 eV or less, though it tends to move a layered host's further. Searching 61 defects again, with three times the random moves, found a lower state in HSE06 for 5 of them, by 0.2 to 0.5 eV, and at 7 of 183 stable charges.", "definitions": "The two parts are nearest neighbours of their kinds of site, and an interstitial lies beside its partner or on an atom beside it. A binding energy is the separate parts' energy less the pair's, so it's positive where they attract. At a fixed charge the parts share it in the cheapest way that their counted states allow, which may leave a hole (h⁺) or an electron (e⁻) to the crystal. At a given Fermi level each has its own stable charge, and electrons come and go at that level. A neutral defect is the lowest of its neutral state and its charged ones with their carriers given to the crystal, at the band's edge or self-trapped. Each charge has the lowest sites, shape and spin that were found for it, so a level may join states on unlike sites. Levels are thermodynamic. Stable charges, structures and unlabelled values are HSE06's. A level at or just beyond an edge is of a localised state, and may lie inside the real gap, above all where HSE06's is too narrow. Another functional's values are for the same charges, from its own valence band, and may lie outside its own gap. They're left out where no such state was obtained in it, or its lowest isn't counted. A state isn't counted if a carrier has over 30% of its weight spread on the far half of the atoms, so shallow, hydrogen-like levels are missing, and such a donor or acceptor shows as charged across the gap. Nor is one in which the host breaks down at an extreme charge, by joining its anions with more holes than the parts bring or by further atoms leaving their sites, though most that have a milder charge's shape do count, as do most pairs with v_O at +2. Such states weren't searched in full. A state's energy is its cell's less the perfect cell's, with its electrons exchanged at the valence band's top and no reservoir for its atoms. Its nearest atoms are in Å from its middle. An atom's moment is the spin in its share of the cell, which can be a neighbour's dangling bond's. A small v is a vacancy.", "notes_with_values_in_HSE06_unless_they_name_another_method": ["Some of these results are doubtful; see the notes after them."], "band_gap_eV": {"HSE06": 7.78, "PBE0": 8.55, "r2SCAN": 6.6}, "binding_energies": {"at_fixed_charge": [{"reaction": "S_O(+1) + S_O(+1) → S_O–S_O(+2)", "binding_eV": {"HSE06": 0.79, "PBE0": 0.78, "r2SCAN": 0.6, "r2SCAN_in_the_large_cell": 0.45}}, {"reaction": "S_O(0) + S_O(+1) → S_O–S_O(+1)", "binding_eV": {"HSE06": 0.76, "PBE0": 0.75, "r2SCAN": 0.75, "r2SCAN_in_the_large_cell": 0.74}}, {"reaction": "S_O(0) + S_O(0) → S_O–S_O(0)", "binding_eV": {"HSE06": 0.05, "PBE0": 0.05, "r2SCAN": 0.05, "r2SCAN_in_the_large_cell": 0.07}}], "by_fermi_level_in_HSE06": [{"fermi_level": "the valence band's top", "reaction": "S_O(+2) + S_O(+2) + 2 e⁻ → S_O–S_O(+2)", "doubt": "Undecided, since in HSE06 it would move by -1.0 eV with the rearranged states that aren't counted.", "binding_eV": {"HSE06": 0.7}}, {"fermi_level": "mid-gap", "reaction": "S_O(0) + S_O(0) → S_O–S_O(0)", "binding_eV": {"HSE06": 0.05}}, {"fermi_level": "the conduction band's bottom", "reaction": "S_O(0) + S_O(0) → S_O–S_O(0)", "binding_eV": {"HSE06": 0.05}}], "between_neutral_defects_in_HSE06": {"binding_eV": {"HSE06": 0.05}, "with_their_carriers_in_the_crystal": []}}, "stable_charges_in_HSE06": [2, 1, 0], "charge_transition_levels": [{"transition": "(+2/+1)", "above_valence_band_eV": {"HSE06": 1.58, "PBE0": 1.97, "r2SCAN": 0.62, "r2SCAN_in_the_large_cell": 0.49}, "below_conduction_band_in_HSE06_eV": 6.21}, {"transition": "(+1/0)", "above_valence_band_eV": {"HSE06": 2.26, "PBE0": 2.64, "r2SCAN": 1.48, "r2SCAN_in_the_large_cell": 1.44}, "below_conduction_band_in_HSE06_eV": 5.52}], "levels_at_or_just_beyond_an_edge_in_HSE06": [{"transition": "(0/-1)", "above_valence_band_eV": {"HSE06": 7.94, "r2SCAN": 6.98}, "below_conduction_band_in_HSE06_eV": -0.15}], "parts_alone": {"S_O": {"stable_charges_in_HSE06": [2, 1, 0], "charge_transition_levels": [{"transition": "(+2/+1)", "above_valence_band_eV": {"HSE06": 0.05, "PBE0": 0.44, "r2SCAN": -0.95, "r2SCAN_in_the_large_cell": -1.18}, "below_conduction_band_in_HSE06_eV": 7.74}, {"transition": "(+1/0)", "above_valence_band_eV": {"HSE06": 1.55, "PBE0": 1.94, "r2SCAN": 0.78, "r2SCAN_in_the_large_cell": 0.77}, "below_conduction_band_in_HSE06_eV": 6.23}], "levels_at_or_just_beyond_an_edge_in_HSE06": [{"transition": "(0/-1)", "above_valence_band_eV": {"HSE06": 8.1, "PBE0": 8.5, "r2SCAN": 7.15, "r2SCAN_in_the_large_cell": 7.15}, "below_conduction_band_in_HSE06_eV": -0.31, "below_conduction_band_in_PBE0_eV": 0.05}]}}, "states": [{"method": "HSE06", "charge": 2, "stable_for_fermi_levels_eV": [0.0, 1.58], "net_spin_μB": 0, "structure": "One S lies 0.72 Å from a 2-fold site of O, with 1 S at 2.11 Å, 2 Si at 2.21 to 2.32 Å and 1 O at 2.83 Å. One S lies 0.72 Å from a 2-fold site of O, with 1 S at 2.11 Å, 2 Si at 2.21 to 2.32 Å and 1 O at 2.83 Å. Those two atoms are 2.11 Å apart.", "energy_eV": {"HSE06": -671.089}, "of_which_Kumagai_Oba_correction_eV": 1.691, "nearest_atoms": ["S -0.21 -0.12 1.03", "S 0.21 0.12 -1.03", "Si -2.21 -1.00 0.66", "Si 1.97 1.41 -0.66"], "next_state_found": {"method": "HSE06", "higher_by_eV": {"HSE06": 0.3}, "net_spin_μB": 0, "structure": "One S lies 0.91 Å from a 2-fold site of O, with 1 S at 2.09 Å, 2 Si at 2.21 to 2.25 Å and 2 O at 2.76 to 2.85 Å. One S lies 0.69 Å from a 2-fold site of O, with 1 S at 2.09 Å, 2 Si at 2.21 to 2.31 Å and 1 O at 2.81 Å. Those two atoms are 2.09 Å apart."}}, {"method": "HSE06", "charge": 1, "stable_for_fermi_levels_eV": [1.58, 2.26], "net_spin_μB": 1, "structure": "One S lies 0.61 Å from a 2-fold site of O, with 2 Si at 2.13 to 2.16 Å and 1 S at 2.72 Å. One S lies 0.61 Å from a 2-fold site of O, with 2 Si at 2.13 to 2.16 Å and 1 S at 2.72 Å. Those two atoms are 2.72 Å apart. Its largest moments, in μB, are 0.44 on S and 0.44 on S.", "energy_eV": {"HSE06": -669.514}, "of_which_Kumagai_Oba_correction_eV": 0.494, "nearest_atoms": ["S -0.21 -0.12 1.34", "S 0.21 0.12 -1.34", "Si 1.92 1.26 -0.74", "Si -2.05 -1.03 0.74", "Si 0.90 -1.30 2.77", "Si 0.68 -1.43 -2.76"], "next_state_found": {"method": "HSE06", "higher_by_eV": {"HSE06": 0.06}, "net_spin_μB": 1, "structure": "One S lies 0.61 Å from a 2-fold site of O, with 2 Si at 2.13 to 2.16 Å and 1 S at 2.73 Å. One S lies 0.64 Å from a 2-fold site of O, with 2 Si at 2.13 to 2.15 Å and 1 S at 2.73 Å. Those two atoms are 2.73 Å apart. Its largest moments, in μB, are 0.45 on S and 0.43 on S."}}, {"method": "HSE06", "charge": 0, "stable_for_fermi_levels_eV": [2.26, 7.78], "net_spin_μB": 0, "structure": "One S lies 0.58 Å from a 2-fold site of O, with 2 Si at 2.07 to 2.09 Å. One S lies 0.58 Å from a 2-fold site of O, with 2 Si at 2.08 to 2.09 Å. Those two atoms are 3.46 Å apart.", "energy_eV": {"HSE06": -667.255}, "of_which_Kumagai_Oba_correction_eV": 0, "nearest_atoms": ["S 1.58 0.50 -0.49", "S -1.58 -0.50 0.49", "Si 1.80 -1.48 0.11", "Si -3.42 -1.30 -0.05", "Si -0.59 -1.61 1.95", "Si 0.11 0.88 -1.92"], "next_state_found": {"method": "HSE06", "higher_by_eV": {"HSE06": 0.09}, "net_spin_μB": 0, "structure": "One S lies 0.58 Å from a 2-fold site of O, with 2 Si at 2.05 to 2.08 Å. One S lies 0.74 Å from a 2-fold site of O, with 2 Si at 2.08 Å. Those two atoms are 3.49 Å apart."}}, {"method": "HSE06", "charge": -1, "stable_for_fermi_levels_eV": null, "net_spin_μB": 1, "structure": "One S lies 0.59 Å from a 2-fold site of O, with 2 Si at 2.09 to 2.10 Å. One S lies 0.85 Å from a 2-fold site of O, with 2 Si at 2.03 to 2.26 Å. Those two atoms are 3.67 Å apart. Its largest moments, in μB, are 0.42 on Si, 0.17 on S and 0.13 on O.", "energy_eV": {"HSE06": -659.319}, "of_which_Kumagai_Oba_correction_eV": 0.202}], "search": {"charges_tried": [-4, -3, -2, -1, 0, 1, 2, 3, 4], "r2SCAN_relaxations_in_the_small_cell": 518, "r2SCAN_relaxations_in_the_main_cell": 77, "HSE06_relaxations": 31}, "host_crystal": {"lattice": "relaxed in r²SCAN", "primitive_cell_Å": ["4.9208 0.0000 0.0000", "-2.4604 4.2615 0.0000", "0.0000 0.0000 5.4165"], "atoms_Å": ["Si 2.3079 0.0000 3.6110", "Si -1.1539 1.9987 1.8055", "Si 1.3064 2.2628 0.0000", "O -1.0889 3.1153 2.9720", "O 0.3069 1.7608 1.1665", "O 0.7820 3.6469 4.7775", "O 3.2424 0.6146 2.4444", "O 1.3715 1.1462 4.2499", "O 2.7673 2.5007 0.6389"], "static_permittivity_in_r2SCAN_xx_yy_zz": [4.4, 4.4, 4.6], "supercells": {"small": {"atoms": 72, "nearest_image_Å": 10.1}, "main": {"atoms": 144, "nearest_image_Å": 13, "matrix": [[-2, 1, 0], [-2, -3, 0], [2, 1, 2]], "k_point": [0.23, -0.23, -0.25]}, "large": {"atoms": 288, "nearest_image_Å": 16.9}}}, "notes_on_the_results": {"notes_with_values_in_HSE06_unless_they_name_another_method": ["As the cell gives it, S_O–S_O would also take the charge -2 within 0.3 eV of the conduction band. That isn't counted, as those electrons may be the host's own, and so may those of any level as near to that band.", "S_O–S_O(-2) has a state in which atoms of the host have left their sites to take the further electrons, which isn't counted. It would lie under the more positive charges for a Fermi level above 7.31 eV.", "S_O–S_O(+3) has a state in which atoms of the host have joined or left their sites, which isn't counted, whether the host or a guest holds the further holes. It would lie under the less positive charges for a Fermi level below 0.73 eV.", "S_O–S_O(+4) has a state in which atoms of the host have joined or left their sites, which isn't counted, whether the host or a guest holds the further holes. It would lie under the less positive charges for a Fermi level below 0.09 eV.", "S_O(+2) moves, in r²SCAN, by +0.23 eV in the large cell, so its energy isn't converged with the size.", "As the cell gives it, S_O would also take the charge -2 within 0.3 eV of the conduction band. That isn't counted, as those electrons may be the host's own, and so may those of any level as near to that band.", "S_O(-2) has a state in which atoms of the host have left their sites to take the further electrons, which isn't counted. It would lie under the more positive charges for a Fermi level above 7.66 eV.", "S_O(+2) has a state in which atoms of the host have joined or left their sites, which isn't counted, whether the host or a guest holds the further holes. It would lie under the less positive charges for a Fermi level below 0.45 eV. The state that is given lies 0.40 eV above it.", "S_O(+3) has a state in which atoms of the host have joined or left their sites, which isn't counted, whether the host or a guest holds the further holes. It would lie under the less positive charges for a Fermi level below 0.45 eV.", "S_O(+4) has a state in which atoms of the host have joined or left their sites, which isn't counted, whether the host or a guest holds the further holes. It would lie under the less positive charges for a Fermi level below 0.17 eV."]}, "run_times": ["search of many r²SCAN relaxations, four at a time, in the small cell, 10 runs (72 atoms): 626 to 1,435 s each on 16 vCPUs (AMD EPYC, Intel Xeon).", "r²SCAN relaxation, in the main cell, 81 runs: 29 to 266 s each on 8 vCPUs (AMD EPYC, Intel Xeon).", "HSE06 band edges, in the primitive cell (9 atoms): 14 s on 32 vCPUs (AMD EPYC).", "r²SCAN band edges, in the primitive cell, 2 runs (9 atoms): 5 to 16 s each on 32 vCPUs (AMD EPYC).", "HSE06 relaxation, in the main cell, 32 runs: 5 to 16 s each on one H100.", "r²SCAN relaxation, in the large cell: 27 s on 32 vCPUs (AMD EPYC).", "r²SCAN relaxation, in the large cell, 4 runs: 5 to 8 s each on one H100.", "PBE0 relaxation, in the main cell, 5 runs: 5 to 7 s each on one H100.", "PBE0 band edges, in the primitive cell (9 atoms): 12 s on 32 vCPUs (AMD EPYC)."]}